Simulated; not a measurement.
{"formula": "MgCu9In2", "space_group": "R-3m", "property": "Bader charges", "method": {"name": "r²SCAN, with Bader's analysis of the density", "program": "our DFT code", "known_error": "In our tests on over 100 crystals, our DFT code's and VASP's mean charges of an element differed by 0.01 e in the median, and by about 0.3 e at most, in perchlorates, where our DFT code's match a calculation with all the electrons."}, "notes": ["Sites are numbered by element in the order of the structure's list, and are given only where an element's atoms differ by 0.05 e or more.", "A Bader charge is not an oxidation state: in a salt it's usually smaller, and in an alloy it also counts how the atoms share the space.", "Our own script averages the atoms' charges, and gives any maximum of the density on a bond between two like atoms of a non-metal or metalloid to those atoms.", "Electrons between the atoms, as in an electride, count as an atom's unless the density has a maximum there."], "structure": {"cell": {"a": 4.951, "c": 23.952}, "sites": [["Mg", "3a", 0, 0, 0], ["Cu", "3b", 0, 0, 0.5], ["Cu", "6c", 0, 0, 0.3335], ["Cu", "18h", 0.1654, 0.8346, 0.2501], ["In", "6c", 0, 0, 0.1396]], "relaxed_in": "r²SCAN", "starting_structure": "a calculated one from the Alexandria database"}, "values": {"mean_charges_e": {"Mg": 1.61, "Cu": -0.26, "In": 0.37}, "charges_of_unlike_sites_e": {"Cu1": -0.18, "Cu2": -0.39, "Cu3": -0.23}, "mean_basin_volumes_Å3": {"Mg": 6.6, "Cu": 14.0, "In": 18.4}}, "ground_state": {"method": "r²SCAN", "program": "our DFT code", "energy_above_hull_meV_per_atom": 57, "magnetic_order": "none"}, "run_times": {"this_property": ["Our DFT code, r²SCAN single point with Bader charges (12 atoms, 500 k-points): 54 s on 4 vCPUs (Intel Xeon)."]}}